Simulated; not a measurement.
{"formula": "K4Tb3YS8", "space_group": "R-3m", "property": "effective masses", "method": {"name": "r²SCAN+rVV10 without spin–orbit coupling or phonons, as the bare bands' conductivity masses, averaged over each edge's carriers at 300 K", "program": "Our DFT code and BoltzTraP2 26.3.1", "known_error": "We have no test with 4f electrons in the core, and in our tests against HSE06 with spin–orbit coupling, r²SCAN's mean masses were 8% off for the electrons of 12 semiconductors and 13% off for the holes of nine, which were mostly too light."}, "notes": ["A carrier's mass is the harmonic mean over directions.", "The distance to the next band is the least at one k-point, among the states within 0.1 eV of the edge.", "Real 4f levels, which are left out, can lie within the gap, and then take the place of a band edge.", "Spin–orbit coupling splits a degenerate valence top, and can make the holes' density-of-states mass lighter.", "The calculated cell is nearly 4 copies of a smaller one. That folds the bands, so the next band can be the same one, brought from another wavevector.", "The remaining notes are on the crystal's structure and ground state.", "Tb is calculated as trivalent, with its 4f electrons held in the core, so their moment and levels are left out. Its PAW file is pslibrary's, regenerated with an added f projector that was set by agreement with VASP.", "The gap in r²SCAN+rVV10 is usually too narrow, but the 4f levels that are left out, above all Pr's and Tb's, can really lie inside a wide gap, and make the real one narrower still."], "values": {"electron_mass_mₑ": 0.56, "electron_masses_by_direction_mₑ": {"in the ab plane": 0.51, "along c": 0.73}, "electron_density_of_states_mass_mₑ": 1.4, "effective_density_of_conduction_states_at_300_K_per_cm3": 3.9e+19, "distance_to_the_next_conduction_band_eV": 0.0, "hole_mass_mₑ": 0.86, "hole_masses_by_direction_mₑ": {"in the ab plane": 0.62, "along c": 3.6}, "hole_density_of_states_mass_mₑ": 1.7, "effective_density_of_valence_states_at_300_K_per_cm3": 5.4e+19, "distance_to_the_next_valence_band_eV": 0.0}, "structure": {"cell": {"a": 8.069, "c": 21.805}, "sites": [["K", "3a", 0, 0, 0], ["K", "9e", 0.5, 0, 0], ["Tb", "9d", 0.5, 0, 0.5], ["Y", "3b", 0, 0, 0.5], ["S", "6c", 0, 0, 0.235], ["S", "18h", 0.1663, 0.8337, 0.5683]], "relaxed_in": "r²SCAN+rVV10", "starting_structure": "a calculated one from the Alexandria database"}, "ground_state": {"method": "r²SCAN+rVV10", "program": "our DFT code", "energy_above_hull_meV_per_atom": 0, "magnetic_order_without_4f_moments": "none"}, "notes_on_the_results": {"notes": ["Three bands meet at the conduction bottom, to within 5 meV.", "Two bands meet at the valence top, to within 5 meV."]}, "run_times": {"this_property": ["Our DFT code, r²SCAN+rVV10 single point with band energies, 6 runs (16 atoms, 3×3×3 k-mesh): from 11 s (bands at 19 k-points) to 42 s (bands at 320 k-points) on 16 vCPUs (Intel Xeon), summing to 2.3 min.", "BoltzTraP2, band interpolation and Boltzmann transport (16 atoms, 7 bands, 526 irreducible k-points): 10 s on 4 vCPUs (Intel Xeon).", "Together these used 37 vCPU-minutes."]}}